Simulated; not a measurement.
{"formula": "Pb2ZrTiO6", "space_group": "R3m", "property": "point defect", "of": {"defect": "P on Ti's site"}, "method": {"name": "r²SCAN supercell at one k-point, searched from several starting structures in PBEsol, corrected for its size, and set against HSE06's band edges, with the energies of the states that are stable or nearly so from a larger supercell of 130 atoms", "program": "VASP 6.6.1, with our DFT code for the band edges and the permittivity, and pydefect 0.10.1 for the correction", "known_error": "Twenty donors' levels were 0.15 eV from measured ones on average, but the seven deeper than 0.1 eV were 0.4 off and the worst 1.4; formation energies were 0.5 eV off for Schottky and Frenkel pairs, nearly all in halides, and a like calculation of neutral oxygen vacancies was 0.8 eV off; those tests had no larger supercell."}, "notes": ["Charges from +1 to −1 were calculated, in a supercell of 60 atoms whose images lie 10.0 Å apart. There, at one mean-value k-point, away from Γ, VASP relaxed 13 defect structures with PBEsol, and then, with r²SCAN, the best at each charge that the defect held. A relaxation stops, often at its first step in the second functional, once it is predicted to gain under 4 meV more in the first or 8 meV in the second, and that gain is counted. One that runs out of steps may have up to 50 meV left. The size correction (after Kumagai and Oba) uses a static permittivity of 30 to 171 by axis.", "O₂ is taken as no richer than at 1000 K and 1 bar, and all else is at 0 K.", "Only the nearest neighbours are listed, so longer bonds may be left out. In such a compound of Pb and Ti, HSE06's gap may be too wide as well as too narrow, and the levels' depths err with it. The edges' error also passes into the formation energies of charged states, and of those with a shallow or localised carrier.", "The remaining notes are on the crystal's structure and ground state.", "In a wide-gap oxide of Ti, V, Nb, Ta, Mo or W, the gap in r²SCAN is typically 0 to 15% below the measured edge of absorption, by our tests."], "caution": "Some of these results are doubtful; see the notes after them.", "values": {"host_band_gap_eV": 3.88, "stable_charges": [1], "further_charges_may_be_stable": true, "transition_levels": [], "formation_energy_with_fermi_level_at_valence_band_top_eV": {"+1": 1.14}, "formation_energy_with_fermi_level_in_mid_gap_eV": 3.08, "growth_for_these_energies": {"favours_the_defect": "most", "chemical_potentials_from_elements_at_0_K_eV": {"P": -3.54, "Ti": -5.23}, "in_equilibrium_with": ["the phases into which the crystal would decompose, in its place", "elemental Pb", "solid PbO from the Materials Project", "solid PbTiO₃ from the Materials Project", "solid Pb₈O₅(PO₄)₂ from the Materials Project"]}}, "structure": {"cell": {"a": 5.735, "c": 14.245}, "sites": [["Pb", "3a", 0, 0, 0], ["Pb", "3a", 0, 0, 0.4975], ["Zr", "3a", 0, 0, 0.7296], ["Ti", "3a", 0, 0, 0.2297], ["O", "9b", 0.1667, 0.8333, 0.2936], ["O", "9b", 0.1768, 0.8232, 0.7987]], "relaxed_in": "r²SCAN", "starting_structure": "a calculated one from the Materials Project"}, "ground_state": {"method": "r²SCAN", "program": "our DFT code", "energy_above_hull_meV_per_atom": 31, "magnetic_order": "none"}, "notes_on_the_results": {"notes": ["Aligned by the mean electrostatic potential, HSE06's valence-band top lies 0.43 eV below r²SCAN's, and its conduction-band bottom 0.46 eV above r²SCAN's, whose gap is 2.99 eV with the supercell's settings. These values leave out spin–orbit coupling, which narrows the ground state's gap by 0.04 eV. Unless it is said below, a deep level stays put while those edges move, so its depth changes by that edge's shift.", "With r²SCAN, VASP also relaxed the states that are stable or nearly so in a larger supercell, of 130 atoms whose images lie 12.8 Å apart, and corrected them likewise. That changed their energies by +0.04 eV at +1, −0.08 eV at 0 and −0.07 eV at −1. The results include those changes, while the structures, the relaxation that follows a capture and any other state's energy are the first cell's. Counting from the valence-band top, the first cell alone gave (+1/−1) at 3.01 eV. Not all of that is settled.", "At a charge of +1, it has 6 O at 1.70 to 1.85 Å, where Ti had 6 O at 1.89 to 2.09 Å. At a charge of −1, it has 3 O at 1.61 to 1.66 Å, where Ti had 6 O at 1.89 to 2.09 Å (of which 3 O are now 2.63 to 2.72 Å away), and lies 0.6 Å off the site.", "These energies put the crystal 31 meV per atom above its competing phases of other formulas, so it is taken as level with them, which narrows the chemical potentials' range or fixes them.", "The following capture's numbers are only for information, and aren't settled, since the energy of one of its two charges isn't. At a charge of −1 the defect can capture a hole from the valence-band top, which frees 2.79 eV. The atoms then move, by 4.5 amu^½ Å in mass-weighted distance, and give 1.31 eV to phonons, so the emission peaks at 1.47 eV. Of that relaxation, 0.31 eV is the correction for the cell's size, mostly for the ions' polarisation beyond it. The motion and its forces are only those within the cell. By the forces that set off that motion, the phonons' mean energy is 69 meV, and so the Huang–Rhys factor is 19. That makes the band 0.71 eV wide at half its height in the cold, and 0.76 eV at 300 K. The two states' parabolas cross 0.41 eV up, which is the classical barrier to capture without light. Any error in HSE06's gap passes into these energies. This capture is at the level (0/−1), 2.79 eV above the valence-band top and 1.10 eV below the conduction-band bottom. That isn't among the levels above, since the state at a charge of 0 misses being stable by 0.17 eV where it comes nearest. In that state, with one unpaired electron and 46% of the atoms' spin on one P, it has 3 O at 1.56 to 1.58 Å, where Ti had 6 O at 1.89 to 2.09 Å (of which 3 O are now 2.51 to 2.58 Å away), and lies 0.6 Å off the site.", "At a charge of −1, but for the move of the conduction-band bottom to HSE06's, electrons are bound hardly more deeply than in the perfect crystal, if at all, and may lie on the host. So that charge isn't counted. Whether a charge more negative than +1 is stable isn't known, since that turns on an energy that this method can't give.", "These numbers aren't settled, and are only for information. With the Fermi level at the valence-band top, the formation energy came out at 4.27 eV at a charge of 0 and 7.05 eV at −1. Counted from the valence-band top, the runs put the level (+1/−1) at 2.96 eV.", "This defect has no settled list of stable charges in HSE06 or DD-RSH-CAM, so the functionals aren't compared on those, or on whether it has donor or acceptor levels. No level has a value in two of them. These results aren't independent: each hybrid starts from r²SCAN's structures and spins and tries no other charge, and r²SCAN takes HSE06's band edges.", "The remaining notes are on the crystal's structure and ground state.", "Another structure of this formula, one from the Materials Project in space group P4mm, lies 10 meV per atom below the crystal."]}, "run_times": {"this_property": ["Our DFT code, r²SCAN single point (10 atoms, 4×4×4 k-mesh): 6 s on 4 vCPUs (AMD EPYC).", "Our DFT code, HSE06 single point with band energies (10 atoms, 50 k-points, bands at 3 k-points): 34 s on 16 vCPUs (AMD EPYC).", "Our DFT code, r²SCAN single point with band energies (10 atoms, 5×5×5 k-mesh, bands at 4 k-points): 7 s on 4 vCPUs (AMD EPYC).", "Our DFT code, r²SCAN DFPT Γ-point phonons, permittivity and Born charges with their ground state (10 atoms, 4×4×4 k-mesh, further k-points of its own for the field's response): 17 s on 16 vCPUs (AMD EPYC).", "Our DFT code, r²SCAN DFPT Γ-point phonons with their ground state (10 atoms, 320 k-points): 36 s on 16 vCPUs (AMD EPYC).", "pydefect, finite-size charge corrections, 22 runs: 2 to 3 s each on 4 vCPUs, summing to 54 s.", "Its runs, timed or not, include those on the perfect crystal, and any on an element, but not those behind its hull of competing phases."]}}